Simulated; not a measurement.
{"formula": "CaSnO3", "space_group": "Cmcm", "property": "effective masses", "method": {"name": "r²SCAN without spin–orbit coupling or phonons, as the bare bands' conductivity masses, averaged over each edge's carriers at 300 K", "program": "The DFT code and BoltzTraP2 26.3.1", "known_error": "We have no test on bands as narrow as its holes', whose masses depend strongly on the functional, and whose real carriers often hop as small polarons, while in our tests the electrons' masses of 12 semiconductors were 8% off HSE06's."}, "notes": ["A carrier's mass is the harmonic mean over directions.", "The distance to the next band is the least at one k-point, among the states within 0.1 eV of the edge.", "The remaining notes are on the crystal's structure and ground state.", "The gap in r²SCAN is typically 20 to 30% too narrow, by our tests."], "structure": {"cell": {"a": 3.124, "b": 10.351, "c": 7.534}, "sites": [["Ca", "4c", 0, 0.2571, 0.25], ["Sn", "4a", 0, 0, 0], ["O", "4c", 0, 0.9218, 0.25], ["O", "8f", 0, 0.3699, 0.5558]], "relaxed_in": "r²SCAN", "starting_structure": "a calculated one from the Open Quantum Materials Database"}, "values": {"electron_mass_mₑ": 0.36, "electron_masses_by_direction_mₑ": {"along a": 0.3, "along b": 0.37, "along c": 0.42}, "electron_density_of_states_mass_mₑ": 0.35, "effective_density_of_conduction_states_at_300_K_per_cm3": 5.3e+18, "conduction_bottom_at": "Γ", "distance_to_the_next_conduction_band_eV": 2.12, "hole_mass_mₑ": 3.4, "hole_masses_by_direction_mₑ": {"along c": 1.9, "along a": 5.2, "along b": 6.7}, "hole_density_of_states_mass_mₑ": 8.5, "effective_density_of_valence_states_at_300_K_per_cm3": 6.2e+20, "valence_top_at": "Γ", "distance_to_the_next_valence_band_eV": 0.0}, "ground_state": {"method": "r²SCAN", "program": "dft", "energy_above_hull_meV_per_atom": 33, "magnetic_order": "none"}, "notes_on_the_results": {"notes": ["The remaining notes are on the crystal's structure and ground state.", "The crystal lies 33 meV per atom above another structure of this formula, a measured one (COD 9015404) in space group Pnma."]}, "run_times": {"this_property": ["r²SCAN single point with band energies, 3 runs (10 atoms, 96 k-points): from 7 s (bands at 1 k-point) to 14 s (bands at 100 k-points) on 4 vCPUs (AMD EPYC), summing to 35 s.", "r²SCAN single point with band energies, 4 runs (10 atoms, 96 k-points): from 6 s (bands at 283 k-points) to 9 s (bands at 248 k-points) on 16 vCPUs (AMD EPYC), summing to 27 s.", "BoltzTraP2, band interpolation and Boltzmann transport (10 atoms, 6 bands, 691 irreducible k-points): 44 s on 4 vCPUs (AMD EPYC).", "Together these used 12 vCPU-minutes."]}}